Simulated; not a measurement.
{"formula": "CaGa2O4", "space_group": "Pna2_1", "property": "the electronic and static permittivities, Born charges and optical vibrations at Γ", "method": {"name": "the dielectric response, starting from the crystal as relaxed in HSE06+D3", "program": "our DFT code", "run_in": "HSE06+D3", "by_quantity": ["birefringence: HSE06+D3, of the electrons alone, at long wavelengths; in size", "refractive index: HSE06+D3, of the electrons alone, at long wavelengths"], "in_general": "Perturbation theory gives the electronic permittivity and, except in most magnets, the Born charges. Where it can't take the ground state's functional, another stands in. Harmonic vibrations give the ions' part. Against measurements, r²SCAN's electronic permittivity was typically 5% off (HSE06's 2%), at worst 31% high or 66% low, and the top frequency 3%. Across 120 crystals, r²SCAN's static permittivity was typically 4% off below 20, and 21% above. Our DFT code gives the electrons' response and force constants. A repeat uses VASP. Our own scripts take slopes where runs give only forces or Berry phases, impose symmetry and sum rules, find the modes, and apply Gonze and Lee's formulas.", "caveats": ["Our DFT code calculated the response to a field and the vibrations at Γ by perturbation theory in HSE06+D3, for the relaxed crystal. The force constants come from a coarser k-mesh than usual, and are corrected by the change that r²SCAN shows between the two. The field's k-mesh was a little too coarse. So the response is corrected by two thirds of the change that r²SCAN shows from that mesh to a converged one, since HSE06's electronic permittivity changed by about that share in our tests.", "Those differ slightly, which adds to the error of any difference between the runs, and can by itself fail a check."]}, "structure": {"cell": {"a": 10.274, "b": 7.645, "c": 9.073}, "sites": [["Ca", "4a", 0.1146, 0.0009, 0], ["Ca", "4a", 0.1792, 0.493, 0.0495], ["Ga", "4a", 0.0935, 0.6868, 0.673], ["Ga", "4a", 0.117, 0.2833, 0.6745], ["Ga", "4a", 0.1286, 0.692, 0.3462], ["Ga", "4a", 0.1521, 0.2377, 0.3467], ["O", "4a", 0.0312, 0.4765, 0.6088], ["O", "4a", 0.0429, 0.2404, 0.8551], ["O", "4a", 0.0466, 0.1688, 0.1963], ["O", "4a", 0.0928, 0.1317, 0.5175], ["O", "4a", 0.1782, 0.6588, 0.8467], ["O", "4a", 0.197, 0.4699, 0.3195], ["O", "4a", 0.2066, 0.7451, 0.5238], ["O", "4a", 0.2032, 0.7963, 0.1802]], "relaxed_in": "HSE06+D3", "starting_structure": "a measured one from the Crystallography Open Database"}, "values": {"electronic_permittivity": 3.14, "static_permittivity": 11.3, "refractive_index": 1.772, "birefringence": 0.041, "lowest_optical_vibration_at_Γ_in_cm⁻¹": 58, "highest_vibration_at_Γ_without_the_longitudinal_shift_in_cm⁻¹": 785, "highest_vibration_at_Γ_with_the_longitudinal_shift_in_cm⁻¹": 814}, "notes_on_the_results": {"notes": ["Our DFT code calculated the response to a field and the vibrations at Γ by perturbation theory in HSE06+D3, for the relaxed crystal. The force constants come from a coarser k-mesh than usual, and are corrected by the change that r²SCAN shows between the two. The field's k-mesh was a little too coarse. So the response is corrected by two thirds of the change that r²SCAN shows from that mesh to a converged one, since HSE06's electronic permittivity changed by about that share in our tests. Uncorrected, its mean is 3.12.", "Electronic permittivity ε∞, with the ions held: 3.18 along a, 3.05 along b and 3.19 along c, with a mean of 3.14. Well below the gap and above the vibrations, the mean gives a refractive index of 1.772, and the birefringence is 0.041.", "Born charges in e, as means over directions, with their range over an element's sites: Ca +2.38 to +2.48, Ga +2.65 to +2.79, O −1.98 to −1.93.", "Static permittivity, with the ions free and the cell held: 10.4 along a, 12.4 along b and 11.2 along c, with a mean of 11.3. Of the 8.20 that the ions add to the mean, 1.13 comes from the vibration at 100 cm⁻¹ (kinetic energy 36% Ca, 33% O and 32% Ga). The lowest vibration that adds 0.1 or more is at 58 cm⁻¹ (55% Ga, 29% O and 16% Ca), and adds 0.25. The polar vibrations' mean frequency, weighted by what each adds and taken over inverse squares, is 136 cm⁻¹.", "Optical vibrations at Γ, without the longitudinal shift, run from 58 to 785 cm⁻¹, and number 165. The lowest one's kinetic energy is 55% Ga, 29% O and 16% Ca, and the highest one's 92% O. With the field that a long polar wave brings, the highest frequency in any direction is 814 cm⁻¹."]}, "run_times": {"this_calculation": ["Our DFT code, HSE06+D3 DFPT Γ-point phonons with their ground state (56 atoms, 8 k-points): 47 min on 32 vCPUs (AMD EPYC).", "Our DFT code, r²SCAN DFPT Γ-point phonons with their ground state, 2 runs (56 atoms): 3.7 min (8 k-points) and 7.1 min (3×3×3 k-mesh) on 16 vCPUs (AMD EPYC).", "Our DFT code, HSE06 single point (56 atoms, 4 k-points): 27 s on 16 vCPUs (AMD EPYC).", "Our DFT code, HSE06 DFPT permittivity and Born charges with their ground state (56 atoms, 4 k-points): 32 min on 32 vCPUs (Intel Xeon).", "Our DFT code, r²SCAN DFPT permittivity and Born charges with their ground state (56 atoms, 4 k-points): 6.3 min on 16 vCPUs (Intel Xeon).", "Our DFT code, r²SCAN DFPT permittivity and Born charges with their ground state (56 atoms, 3×3×3 k-mesh, further k-points of its own for the field's response): 79 s on 16 vCPUs (Intel Xeon).", "Together these used 47 vCPU-hours."]}}